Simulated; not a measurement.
{"formula": "Zr4FeIr", "space_group": "I422", "property": "magnetic ordering temperature, exchange couplings and magnons", "method": {"name": "r²SCAN linear response, with a classical Monte Carlo", "program": "The DFT code and UppASD 6.0.2"}, "notes": ["The spins are turned slightly, with all the electrons free to relax, and the energy is mapped on E = −Σ J e·e over pairs of unit vectors, so a positive J favours parallel spins.", "The Curie–Weiss temperature is much rougher than an ordering temperature, and can have the wrong sign where couplings compete.", "A coupling's neighbours are the number of such pairs that an atom of its first site has, on average.", "The values leave out spin–orbit coupling.", "The remaining notes are on the crystal's structure and ground state.", "r²SCAN puts the magnetic metals Cr, Fe and Co too low in energy beside many of their compounds, so one that has been made can seem unstable, most of all where that element is among its competing phases.", "r²SCAN can give a metal moments that are too large, or that the real one lacks, and can choose the wrong order."], "caution": "Some of these results are doubtful; see the notes after them.", "structure": {"cell": {"a": 6.419, "c": 5.771}, "sites": [["Zr", "8j", 0.1772, 0.6772, 0.25], ["Fe", "2a", 0, 0, 0], ["Ir", "2b", 0, 0, 0.5]], "relaxed_in": "r²SCAN", "starting_structure": "a calculated one, made by putting other elements into a structure from the Materials Project or the Crystallography Open Database and relaxing it with the learned potential PET-OMat"}, "values": {"neel_temperature_K": 49, "mean_field_temperature_K": 62, "curie_weiss_temperature_K": -116, "model_keeps_the_order": true, "magnon_bandwidth_meV": 35, "mean_spins_by_hirshfeld_partitioning_μB": {"Fe": 1.55}, "chief_couplings": [{"pair": "Fe–Fe", "distance_Å": 5.38, "neighbours": 8, "spins": "opposed", "J_meV": -1.65}, {"pair": "Fe–Fe", "distance_Å": 5.77, "neighbours": 2, "spins": "parallel", "J_meV": -2.07}, {"pair": "Fe–Fe", "distance_Å": 6.42, "neighbours": 4, "spins": "parallel", "J_meV": -0.56}, {"pair": "Fe–Fe", "distance_Å": 9.08, "neighbours": 4, "spins": "parallel", "J_meV": -1.17}, {"pair": "Fe–Fe", "distance_Å": 9.77, "neighbours": 8, "spins": "opposed", "J_meV": -0.55}, {"pair": "Fe–Fe", "distance_Å": 10.55, "neighbours": 16, "spins": "opposed", "J_meV": -0.34}, {"pair": "Fe–Fe", "distance_Å": 11.54, "neighbours": 2, "spins": "parallel", "J_meV": -2.46}]}, "ground_state": {"method": "r²SCAN", "program": "dft", "energy_above_hull_meV_per_atom": 75, "magnetic_order": "antiferromagnetic"}, "notes_on_the_results": {"notes": ["In this calculation it is a metal. The spins of Fe are given the atoms' own moments, by Hirshfeld's partitioning, since the DFT code's figure for the moment that turns with each is much smaller, or of the other sign. The magnons depend on that choice, and are rough.", "All of one atom's couplings add up to: Fe +16.1 meV. In such a sum each counts as positive where it favours this order. The model fades them out between 12 and 24 Å, and each sum is of the faded ones, though the chief couplings are given whole. Couplings that aren't listed change these sums markedly. In the model, parallel spins lie 23 meV per spin above this order, with the structure held.", "In the model this order is stable against every small turn, so no spiral, canting or other order lies lower.", "Couplings that oppose this order cancel 54% of those that favour it. The Monte Carlo's figure is sensitive to errors in that share.", "The magnons are from linear spin-wave theory without anisotropy, and long waves travel at 24 km/s in the fastest direction. The long waves' speed in the slowest direction couldn't be settled. But the long waves depend too much on distant couplings for that to be given as a value. The higher magnons would be broadened by the electrons' spin flips.", "The response is on a k-mesh of 432 points, with a smearing of 0.1 eV.", "A metal's distant couplings converge slowly. In our test on 142 metals of up to 16 atoms, by the force theorem, a k-mesh 1.5 times as fine, with the couplings faded out by 36 Å, changed the mean-field temperature by a median 1%. It changed those stiffnesses and magnon speeds that we would give as values by a median 3%, and one in ten by over 14%, and it reversed the order's stability against small turns in 9 of the metals."]}, "run_times": {"this_property": ["r²SCAN single point (12 atoms, 72 k-points, spin-polarised, light settings): 23 s on 4 vCPUs (AMD EPYC).", "r²SCAN single point with exchange couplings (12 atoms, 432 k-points, spin-polarised): 36 min on 60 vCPUs (Intel Xeon).", "UppASD, classical Heisenberg Monte Carlo temperature scan with the model's ground state and spin waves (2 spins and 500 couplings per cell, supercells of some thousands of spins): 3.7 min on 2 vCPUs (AMD EPYC).", "Together these used 36 vCPU-hours."]}}